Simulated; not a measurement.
{"formula": "Mg7SBr12", "space_group": "R-3", "property": "effective masses", "method": {"name": "r²SCAN+rVV10 without spin–orbit coupling or phonons, as the bare bands' conductivity masses, averaged over each edge's carriers at 300 K", "program": "The DFT code and BoltzTraP2 26.3.1", "known_error": "We have no test on bands as narrow as its holes', whose masses depend strongly on the functional, and whose real carriers often hop as small polarons, while in our tests the electrons' masses of 12 semiconductors were 8% off HSE06's."}, "notes": ["A carrier's mass is the harmonic mean over directions.", "The distance to the next band is the least at one k-point, among the states within 0.1 eV of the edge.", "Coordinates of k are in the reciprocal axes of the conventional cell.", "The remaining notes are on the crystal's structure and ground state.", "The gap of a halide in r²SCAN+rVV10 is typically 25 to 35% too narrow, by our tests."], "caution": "Some of these results are doubtful; see the notes after them.", "structure": {"cell": {"a": 13.708, "c": 9.335}, "sites": [["Mg", "3a", 0, 0, 0], ["Mg", "18f", 0.0507, 0.1771, 0.3359], ["S", "3b", 0, 0, 0.5], ["Br", "18f", 0.028, 0.5863, 0.1617], ["Br", "18f", 0.0527, 0.1754, 0.8301]], "relaxed_in": "r²SCAN+rVV10", "starting_structure": "a calculated one from the Alexandria database"}, "values": {"electron_mass_mₑ": 0.31, "electron_masses_by_direction_mₑ": {"in the ab plane": 0.32, "along c": 0.31}, "electron_density_of_states_mass_mₑ": 0.31, "effective_density_of_conduction_states_at_300_K_per_cm3": 4.3e+18, "conduction_bottom_at": "Γ", "distance_to_the_next_conduction_band_eV": 0.83, "hole_mass_mₑ": 5.5, "hole_masses_by_direction_mₑ": {"in the ab plane": 4.8, "along c": 7.3}, "hole_density_of_states_mass_mₑ": 8.5, "effective_density_of_valence_states_at_300_K_per_cm3": 6.2e+20, "valence_top_at": "near k = (0, 1, 0.2)", "distance_to_the_next_valence_band_eV": 0.0}, "ground_state": {"method": "r²SCAN+rVV10", "program": "dft", "energy_above_hull_meV_per_atom": 42, "magnetic_order": "none"}, "notes_on_the_results": {"notes": ["With spin–orbit coupling the valence top is at Γ, so the holes' masses may differ from these."]}, "run_times": {"this_property": ["r²SCAN+rVV10 single point with band energies, 6 runs (20 atoms, 3×3×3 k-mesh): from 13 s (bands at 58 k-points) to 36 s (bands at 320 k-points) on 16 vCPUs (Intel Xeon), summing to 2.6 min.", "r²SCAN+rVV10 single point with band energies (20 atoms, 3×3×3 k-mesh, bands at 1 k-point): 11 s on 4 vCPUs (Intel Xeon).", "BoltzTraP2, band interpolation and Boltzmann transport (20 atoms, 9 bands, 494 irreducible k-points): 18 s on 4 vCPUs (AMD EPYC).", "Together these used 43 vCPU-minutes."]}}